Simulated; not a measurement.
{"formula": "AuInSe2", "space_group": "I-42m", "property": "Mössbauer parameters", "of": {"nucleus": "197Au"}, "method": {"name": "r²SCAN+rVV10", "program": "dft", "known_error": "Those of linear gold(I) were 11 to 38% too small, and those of square-planar gold(III) up to 1.9 mm/s off, most of all where the measured one is near zero."}, "notes": ["Spin–orbit coupling is left out, which can move the gradients at and beside Au and In. In our tests it moved some heavy elements' by next to nothing, and Bi's in Bi₂Se₃ by over half.", "The remaining notes are on the crystal's structure and ground state.", "The gap in r²SCAN+rVV10 is typically 20 to 30% too narrow, by our tests.", "With spin–orbit coupling a gap in r²SCAN+rVV10 is usually too narrow, so it needn't be nearer the real one than the gap without."], "values": {"sites": {"Au": {"isomer_shift_mm_per_s": null, "quadrupole_splitting_mm_per_s": -5.35, "Vzz_1e21_V_per_m2": -48.4, "asymmetry": 0.51, "Vzz_axis": "at right angles to c (towards a neighbouring Se)"}}}, "structure": {"cell": {"a": 5.805, "c": 13.158}, "sites": [["Au", "4e", 0, 0, 0.1083], ["In", "4d", 0, 0.5, 0.25], ["Se", "8i", 0.2061, 0.2061, 0.3745]], "relaxed_in": "r²SCAN+rVV10", "starting_structure": "a calculated one from the Open Quantum Materials Database"}, "ground_state": {"method": "r²SCAN+rVV10", "program": "dft", "energy_above_hull_meV_per_atom": 16, "magnetic_order": "none"}, "notes_on_the_results": {"notes": ["The parameters are for atoms at rest. Velocities are for the γ ray of 77.3 keV. The splitting has the sign of eQVzz, for the ground level's tabulated quadrupole moment Q of +547 mb (Stone, IAEA, INDC(NDS)-0833, 2021).", "At Au the isomer shift comes out as +2.41 mm/s.", "By Löwdin's projections in the DFT code, Au's d orbitals hold 9.71 electrons, and dxy + dx²−y² − (dxz + dyz)/2 − dz² is +0.20, with z along the axis of Vzz. These counts move charge from anions to cations, so they compare only between sites with like neighbours, and to about 0.03 electron. A positive imbalance makes Vzz more positive, but uneven p orbitals, which aren't counted, often outweigh it.", "The isomer shift is against a source in Pt, from the density at the nucleus by a straight line that is fitted to the measured shifts of 12 sites. It misses those by nearly a fifth of their range, so the shift isn't given as a value."]}, "run_times": {"this_property": ["r²SCAN+rVV10 single point with electric field gradients (8 atoms, 200 k-points): 31 s on 4 vCPUs (Intel Xeon).", "r²SCAN+rVV10 single point (8 atoms, 200 k-points): 18 s on 4 vCPUs (AMD EPYC).", "Together these used 3.3 vCPU-minutes."]}}